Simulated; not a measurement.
{"formula": "NaCuO", "space_group": "I4/mmm", "property": "phonon spectrum", "method": {"name": "harmonic phonons by finite displacements in r²SCAN", "program": "The DFT code for the forces and phonopy 4.13 for the interpolation, with our own scripts for the force constants and sums", "known_error": "In our tests of r²SCAN on insulators without moments, the highest optical frequency at Γ, without any longitudinal shift, was typically 1.3% from the measured one (91 crystals) and the entropy at 298 K 1.2% (62), with nine in ten within about 6 and 4%, but one soft polar mode was 30% too low."}, "notes": ["The force constants are from frozen waves at 4 distinct wavevectors, on a superlattice that is at least 9 Å across.", "The LO–TO splitting is from Born charges and ε∞ found by perturbation theory with r²SCAN.", "The optical frequencies at Γ are without the shift of the longitudinal modes.", "On a superlattice under 10 Å across the displacements may be off by 5% or more, since it has few of the long waves on which they rest.", "The sums over the modes are given whether or not the crystal survives to each temperature, and leave out anharmonicity and thermal expansion.", "An instability between the calculated wavevectors could be missed, as could a weak one to a uniform strain.", "The Debye temperature is that of a Debye spectrum with the same mean frequency, and can lie far from the usual one, which rests on the sound waves.", "The dispersion's lines are in the reciprocal axes of the conventional cell, and run from Γ up to the wave that doubles the primitive cell. A point with * is interpolated, which is least sure for the lowest branches, and can make a real mode imaginary. At ζ = 0 the longitudinal modes have their shift for that direction. On a superlattice under 10 Å across, a low mode with * can be off by half or more, as one was in our test of HfVGe.", "Wavevectors q are in the reciprocal axes of the conventional cell. After ≡ comes the shortest equivalent one.", "The remaining notes are on the crystal's structure and ground state.", "r²SCAN puts Cu's and Ag's filled d levels too high, so such a compound's gap is typically 0.8 to 1.5 eV too narrow, and can close."], "values": {"has_imaginary_modes": false, "highest_frequency_cm-1": 657, "optical_frequencies_at_gamma_cm-1": [74, 74, 92, 97, 118, 131, 153, 153, 158, 176, 185, 185, 187, 190, 190, 208, 211, 212, 222, 222, 232, 315, 327, 327, 345, 537, 537, 555, 569, 595, 605, 606, 606], "highest_longitudinal_frequency_at_gamma_cm-1": 645, "frequencies_at_zone_boundary_cm-1": {"q = (1/2, 1/2, 0)": [45, 62, 63, 68, 94, 96, 102, 126, 142, 151, 156, 167, 168, 170, 171, 173, 186, 206, 211, 212, 215, 219, 228, 233, 307, 322, 333, 349, 524, 554, 557, 574, 578, 607, 612, 654], "q = (1/2, 0, 1/2)": [64, 79, 88, 97, 98, 100, 121, 124, 142, 155, 161, 164, 174, 186, 188, 190, 190, 195, 195, 195, 245, 255, 257, 260, 278, 298, 316, 333, 533, 540, 546, 569, 579, 612, 620, 625], "q = (0, 0, 1) ≡ (1, 0, 0)": [81, 81, 85, 88, 88, 93, 100, 118, 126, 154, 154, 168, 175, 178, 184, 184, 192, 192, 197, 202, 207, 207, 226, 243, 300, 328, 328, 353, 535, 540, 540, 561, 585, 625, 625, 657]}, "dispersion_cm-1": {"(ζ, 0, 0)": {"ζ = 0": [0, 0, 0, 74, 74, 92, 97, 118, 131, 153, 158, 160, 176, 185, 185, 187, 190, 190, 208, 211, 213, 222, 232, 244, 315, 327, 327, 345, 537, 539, 555, 569, 595, 605, 606, 645], "ζ = 1/2*": [41, 60, 80, 80, 83, 98, 104, 124, 126, 145, 157, 159, 166, 175, 179, 182, 191, 192, 208, 212, 216, 226, 230, 234, 306, 327, 328, 350, 530, 541, 550, 576, 580, 615, 615, 652], "ζ = 1": [81, 81, 85, 88, 88, 93, 100, 118, 126, 154, 154, 168, 175, 178, 184, 184, 192, 192, 197, 202, 207, 207, 226, 243, 300, 328, 328, 353, 535, 540, 540, 561, 585, 625, 625, 657]}, "(ζ, ζ, 0)": {"ζ = 0": [0, 0, 0, 74, 74, 92, 97, 118, 131, 153, 158, 160, 176, 185, 185, 187, 190, 190, 208, 211, 213, 222, 232, 244, 315, 327, 327, 345, 537, 539, 555, 569, 595, 605, 606, 645], "ζ = 1/4*": [27, 34, 69, 71, 84, 91, 97, 128, 129, 153, 159, 164, 169, 174, 176, 177, 187, 201, 211, 212, 220, 226, 229, 232, 310, 325, 331, 347, 529, 543, 558, 575, 585, 606, 609, 650], "ζ = 1/2": [45, 62, 63, 68, 94, 96, 102, 126, 142, 151, 156, 167, 168, 170, 171, 173, 186, 206, 211, 212, 215, 219, 228, 233, 307, 322, 333, 349, 524, 554, 557, 574, 578, 607, 612, 654]}, "(0, 0, ζ)": {"ζ = 0": [0, 0, 0, 74, 74, 92, 97, 118, 131, 153, 153, 158, 176, 185, 185, 190, 190, 202, 208, 211, 213, 222, 222, 232, 315, 327, 327, 376, 537, 537, 555, 569, 595, 605, 606, 606], "ζ = 1/2*": [63, 63, 91, 96, 98, 98, 118, 126, 155, 157, 157, 163, 177, 177, 186, 189, 191, 195, 195, 195, 242, 258, 258, 266, 284, 298, 298, 342, 536, 536, 546, 577, 578, 613, 613, 628], "ζ = 1": [81, 81, 85, 88, 88, 93, 100, 118, 126, 154, 154, 168, 175, 178, 184, 184, 192, 192, 197, 202, 207, 207, 226, 243, 300, 328, 328, 353, 535, 540, 540, 561, 585, 625, 625, 657]}}, "density_of_states": {"bin_width_cm-1": 40, "percent_of_modes": [0, 6, 13, 10, 23, 10, 5, 5, 6, 0, 0, 0, 0, 8, 6, 7, 1]}, "mean_frequency_cm-1": 270, "mean_frequency_by_element_cm-1": {"Na": 202, "Cu": 172, "O": 435}, "debye_temperature_of_the_mean_frequency_K": 517, "widest_gap_cm-1": 148, "branch_groups": [{"branches": 28, "range_cm-1": [0, 376], "kinetic_energy_percent": {"Na": 43, "Cu": 39, "O": 18}}, {"branches": 5, "range_cm-1": [524, 595], "kinetic_energy_percent": {"O": 93}}, {"branches": 3, "range_cm-1": [605, 657], "kinetic_energy_percent": {"O": 72, "Cu": 28}}], "zero_point_energy_meV_per_atom": 50.1, "vibrational_free_energy_meV_per_atom": {"50 K": 50, "100 K": 47, "200 K": 33, "298 K": 11, "600 K": -98, "1000 K": -300}, "vibrational_entropy_J_per_K_mol_atoms": {"50 K": 2.2, "100 K": 7.8, "200 K": 18.2, "298 K": 26.1, "600 K": 41.9, "1000 K": 54.3}, "isochoric_heat_capacity_J_per_K_mol_atoms": {"50 K": 4.9, "100 K": 11.6, "200 K": 18.2, "298 K": 21.0, "600 K": 23.8, "1000 K": 24.5}, "isochoric_specific_heat_at_298_K_J_per_g_K": 0.616, "mean_on_site_force_constant_N_per_m": {"Na": 60, "Cu": 194, "O": 207}, "rms_displacement_along_one_axis_at_298_K_Å": {"Na": 0.113, "Cu": 0.106, "O": 0.101}, "rms_displacement_along_one_axis_at_0_K_Å": {"Na": 0.064, "Cu": 0.048, "O": 0.059}, "rms_displacement_by_axis_at_298_K_Å": {"Na": {"c": 0.106, "perpendicular to c": 0.116}, "Cu": {"c": 0.118, "perpendicular to c": 0.099}, "O": {"c": 0.114, "perpendicular to c": 0.094}}}, "structure": {"cell": {"a": 8.748, "c": 4.665}, "sites": [["Na", "8i", 0.3268, 0, 0], ["Cu", "8h", 0.3511, 0.3511, 0], ["O", "8j", 0.2052, 0.5, 0]], "relaxed_in": "r²SCAN", "starting_structure": "a measured one from the Crystallography Open Database"}, "ground_state": {"method": "r²SCAN", "program": "dft", "energy_above_hull_meV_per_atom": 0, "magnetic_order": "none"}, "notes_on_the_results": {"notes": ["The zone's boundary is listed only where a wave doubles the cell. The softest mode there has 53% of its kinetic energy on Cu, 26% on Na and 21% on O, and moves the atoms mostly along c. Cu moves furthest."]}, "run_times": {"this_property": ["r²SCAN single point, 7 runs (12 atoms, 128 k-points): 22 to 31 s each on 4 vCPUs (AMD EPYC), summing to 2.8 min.", "r²SCAN single point, 19 runs (24 atoms, 64 k-points): 15 to 21 s each on 16 vCPUs (AMD EPYC), summing to 5.8 min.", "r²SCAN DFPT permittivity and Born charges with their ground state (12 atoms, 81 k-points, further k-points of its own for the field's response): 17 s on 16 vCPUs (AMD EPYC).", "phonopy, phonon spectrum and thermal properties from given force constants (12 atoms): 7 s on 4 vCPUs (Intel Xeon).", "phonopy, phonon density of states from given force constants (12 atoms): 4 s on 4 vCPUs (Intel Xeon).", "phonopy, phonon dispersion from given force constants (12 atoms): 2 s on 4 vCPUs (AMD EPYC).", "Together these used 1.8 vCPU-hours."]}}